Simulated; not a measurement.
{"series": "A free film of a compound in the phase monoclinic (P2₁/c) with (111) faces, 5 layers of cations thick, at its crystal's own lattice, with 4 × (HF taken up) on each face of the cell", "what_changes": "the compound", "about": "These values are gathered from the members' own records, and the series may have further members that aren't given here. A pair of members is compared in the methods that have both. The methods disagree on it if two put it in opposite orders, each by more than any stated margin, and it's otherwise too close to tell if one is within that margin. Signs are counted likewise. A percentage is null where the mean size is within the margin. Agreement between methods doesn't show that they're right.", "quantities": [{"quantity": "the mean surface energy of its two faces, against free HF at 0 K, in J/m²", "methods_and_checks": ["Single points, in VASP unless another code is named, on r²SCAN+rVV10 structures that the learned potential PET-MAD searched, at 0 K with static nuclei. One-shot HSE06 is HSE06's energy and levels on r²SCAN+rVV10's orbitals, without self-consistency. It hasn't been checked against measurements. A search with twice the effort, from another seed, found a lower form, by over 0.02 J/m², in 3 of 34 films with an ending or moved ions that keep their phase. The largest gain was 0.09 J/m², or 8% of their mean surface energy. The records give the forms so found, but a film with no such start may have missed as much."], "members": [{"member": "HfO2", "r²SCAN+rVV10": -0.838, "r²SCAN": -0.916, "PBEsol": -0.831, "LDA": -1.094, "one-shot HSE06": -0.777}, {"member": "ZrO2", "r²SCAN+rVV10": -0.841, "r²SCAN": -0.91, "PBEsol": -0.83, "LDA": -1.081, "one-shot HSE06": -0.784}, {"member": "Hf0.5Zr0.5O2", "r²SCAN+rVV10": -0.841, "r²SCAN": -0.916, "PBEsol": -0.833, "LDA": -1.09, "one-shot HSE06": -0.783}], "agreement": {"margin": 0.02, "all methods": {"on_each_member's_sign": {"agree": 3, "disagree": 0}, "on_each_pair's_order": {"agree": 0, "disagree": 0, "too_close_to_tell": 3}}, "r²SCAN against r²SCAN+rVV10": {"on_each_member's_sign": {"agree": 3, "disagree": 0}, "on_each_pair's_order": {"agree": 0, "disagree": 0, "too_close_to_tell": 3}, "mean_difference": -0.074, "mean_absolute_difference_as_percent_of_the_mean_size": 8.8, "mean_absolute_difference_in_changes_between_members_as_percent_of_their_mean_size": null}, "PBEsol against r²SCAN+rVV10": {"on_each_member's_sign": {"agree": 3, "disagree": 0}, "on_each_pair's_order": {"agree": 0, "disagree": 0, "too_close_to_tell": 3}, "mean_difference": 0.00867, "mean_absolute_difference_as_percent_of_the_mean_size": 1.0, "mean_absolute_difference_in_changes_between_members_as_percent_of_their_mean_size": null}, "LDA against r²SCAN+rVV10": {"on_each_member's_sign": {"agree": 3, "disagree": 0}, "on_each_pair's_order": {"agree": 0, "disagree": 0, "too_close_to_tell": 3}, "mean_difference": -0.248, "mean_absolute_difference_as_percent_of_the_mean_size": 29.6, "mean_absolute_difference_in_changes_between_members_as_percent_of_their_mean_size": null}, "one-shot HSE06 against r²SCAN+rVV10": {"on_each_member's_sign": {"agree": 3, "disagree": 0}, "on_each_pair's_order": {"agree": 0, "disagree": 0, "too_close_to_tell": 3}, "mean_difference": 0.0587, "mean_absolute_difference_as_percent_of_the_mean_size": 7.0, "mean_absolute_difference_in_changes_between_members_as_percent_of_their_mean_size": null}}}, {"quantity": "the film's energy over the compound's usual crystal, against free HF at 0 K, in meV per cation", "methods_and_checks": ["Single points, in VASP unless another code is named, on r²SCAN+rVV10 structures that the learned potential PET-MAD searched, at 0 K with static nuclei. One-shot HSE06 is HSE06's energy and levels on r²SCAN+rVV10's orbitals, without self-consistency. It hasn't been checked against measurements. A search with twice the effort, from another seed, found a lower form, by over 0.02 J/m², in 3 of 34 films with an ending or moved ions that keep their phase. The largest gain was 0.09 J/m², or 8% of their mean surface energy. The records give the forms so found, but a film with no such start may have missed as much."], "members": [{"member": "HfO2", "r²SCAN+rVV10": -254.0, "r²SCAN": -277.9, "PBEsol": -252.1, "LDA": -331.9, "one-shot HSE06": -235.5}, {"member": "ZrO2", "r²SCAN+rVV10": -259.3, "r²SCAN": -280.8, "PBEsol": -255.9, "LDA": -333.3, "one-shot HSE06": -241.8}, {"member": "Hf0.5Zr0.5O2", "r²SCAN+rVV10": -257.2, "r²SCAN": -279.9, "PBEsol": -254.6, "LDA": -333.1, "one-shot HSE06": -239.4}], "agreement": {"margin": 3.0, "all methods": {"on_each_member's_sign": {"agree": 3, "disagree": 0}, "on_each_pair's_order": {"agree": 0, "disagree": 0, "too_close_to_tell": 3}}, "r²SCAN against r²SCAN+rVV10": {"on_each_member's_sign": {"agree": 3, "disagree": 0}, "on_each_pair's_order": {"agree": 0, "disagree": 0, "too_close_to_tell": 3}, "mean_difference": -22.7, "mean_absolute_difference_as_percent_of_the_mean_size": 8.8, "mean_absolute_difference_in_changes_between_members_as_percent_of_their_mean_size": 45.3}, "PBEsol against r²SCAN+rVV10": {"on_each_member's_sign": {"agree": 3, "disagree": 0}, "on_each_pair's_order": {"agree": 1, "disagree": 0, "too_close_to_tell": 2}, "mean_difference": 2.63, "mean_absolute_difference_as_percent_of_the_mean_size": 1.0, "mean_absolute_difference_in_changes_between_members_as_percent_of_their_mean_size": 28.3}, "LDA against r²SCAN+rVV10": {"on_each_member's_sign": {"agree": 3, "disagree": 0}, "on_each_pair's_order": {"agree": 0, "disagree": 0, "too_close_to_tell": 3}, "mean_difference": -75.9, "mean_absolute_difference_as_percent_of_the_mean_size": 29.6, "mean_absolute_difference_in_changes_between_members_as_percent_of_their_mean_size": 73.6}, "one-shot HSE06 against r²SCAN+rVV10": {"on_each_member's_sign": {"agree": 3, "disagree": 0}, "on_each_pair's_order": {"agree": 2, "disagree": 0, "too_close_to_tell": 1}, "mean_difference": 17.9, "mean_absolute_difference_as_percent_of_the_mean_size": 7.0, "mean_absolute_difference_in_changes_between_members_as_percent_of_their_mean_size": 18.9}}}, {"quantity": "the film's gap, in eV", "methods_and_checks": ["Single points, in VASP unless another code is named, on r²SCAN+rVV10 structures that the learned potential PET-MAD searched, at 0 K with static nuclei. One-shot HSE06 is HSE06's energy and levels on r²SCAN+rVV10's orbitals, without self-consistency. The crystals' ionisation energies in HSE06, one-shot or self-consistent, against 9 from photoemission on oxides and GaN: 7% off on average (our mark is 10%), and 3 are too large in size; the changes between them are 71% off (mark 50%), and 24 of 27 go the right way. This missed our marks. A search with twice the effort, from another seed, found a lower form, by over 0.02 J/m², in 3 of 34 films with an ending or moved ions that keep their phase. The largest gain was 0.09 J/m², or 8% of their mean surface energy. The records give the forms so found, but a film with no such start may have missed as much. With hydrogen on the faces, the levels depend on which of several nearly tied arrangements is lowest. In 33 of our first 94 watered films with several forms, those within 0.1 eV of each other differed by over 0.5 eV in the vacuum's step, and by up to 1.9 eV, or 30% of an ionisation energy. One-shot gaps are wider than self-consistent ones by 10% in TiO2, 32% in CeO2, and within 5% of them in our other compounds that had both."], "members": [{"member": "HfO2", "r²SCAN+rVV10": 4.67, "one-shot HSE06": 5.88}, {"member": "ZrO2", "r²SCAN+rVV10": 4.25, "one-shot HSE06": 5.43}, {"member": "Hf0.5Zr0.5O2", "r²SCAN+rVV10": 4.36, "one-shot HSE06": 5.56}], "agreement": {"margin": 0.05, "one-shot HSE06 against r²SCAN+rVV10": {"on_each_member's_sign": {"agree": 3, "disagree": 0}, "on_each_pair's_order": {"agree": 3, "disagree": 0}, "mean_difference": 1.2, "mean_absolute_difference_as_percent_of_the_mean_size": 27.0, "mean_absolute_difference_in_changes_between_members_as_percent_of_their_mean_size": 7.1}}}, {"quantity": "the crystal's ionisation energy through the film's faces, as their mean, in eV", "methods_and_checks": ["Single points, in VASP unless another code is named, on r²SCAN+rVV10 structures that the learned potential PET-MAD searched, at 0 K with static nuclei. One-shot HSE06 is HSE06's energy and levels on r²SCAN+rVV10's orbitals, without self-consistency. The crystals' ionisation energies in HSE06, one-shot or self-consistent, against 9 from photoemission on oxides and GaN: 7% off on average (our mark is 10%), and 3 are too large in size; the changes between them are 71% off (mark 50%), and 24 of 27 go the right way. This missed our marks. A search with twice the effort, from another seed, found a lower form, by over 0.02 J/m², in 3 of 34 films with an ending or moved ions that keep their phase. The largest gain was 0.09 J/m², or 8% of their mean surface energy. The records give the forms so found, but a film with no such start may have missed as much. With hydrogen on the faces, the levels depend on which of several nearly tied arrangements is lowest. In 33 of our first 94 watered films with several forms, those within 0.1 eV of each other differed by over 0.5 eV in the vacuum's step, and by up to 1.9 eV, or 30% of an ionisation energy. One-shot gaps are wider than self-consistent ones by 10% in TiO2, 32% in CeO2, and within 5% of them in our other compounds that had both."], "members": [{"member": "HfO2", "r²SCAN+rVV10": 7.84, "one-shot HSE06": 8.58}, {"member": "ZrO2", "r²SCAN+rVV10": 7.86, "one-shot HSE06": 8.59}, {"member": "Hf0.5Zr0.5O2", "r²SCAN+rVV10": 7.86, "one-shot HSE06": 8.59}], "agreement": {"margin": 0.05, "one-shot HSE06 against r²SCAN+rVV10": {"on_each_member's_sign": {"agree": 3, "disagree": 0}, "on_each_pair's_order": {"agree": 0, "disagree": 0, "too_close_to_tell": 3}, "mean_difference": 0.733, "mean_absolute_difference_as_percent_of_the_mean_size": 9.3, "mean_absolute_difference_in_changes_between_members_as_percent_of_their_mean_size": null}}}, {"quantity": "the energy of the change from the bare film, against free HF at 0 K, in eV for each (HF taken up)", "methods_and_checks": ["Single points, in VASP unless another code is named, on r²SCAN+rVV10 structures that the learned potential PET-MAD searched, at 0 K with static nuclei. One-shot HSE06 is HSE06's energy and levels on r²SCAN+rVV10's orbitals, without self-consistency. It hasn't been checked against measurements. A search with twice the effort, from another seed, found a lower form, by over 0.02 J/m², in 3 of 34 films with an ending or moved ions that keep their phase. The largest gain was 0.09 J/m², or 8% of their mean surface energy. The records give the forms so found, but a film with no such start may have missed as much."], "members": [{"member": "HfO2", "r²SCAN+rVV10": -1.947, "r²SCAN": -1.822, "PBEsol": -1.693, "LDA": -2.076, "one-shot HSE06": -1.613}, {"member": "ZrO2", "r²SCAN+rVV10": -1.854, "r²SCAN": -1.735, "PBEsol": -1.629, "LDA": -2.004, "one-shot HSE06": -1.562}, {"member": "Hf0.5Zr0.5O2", "r²SCAN+rVV10": -1.899, "r²SCAN": -1.778, "PBEsol": -1.66, "LDA": -2.039, "one-shot HSE06": -1.588}], "agreement": {"margin": 0.03, "all methods": {"on_each_member's_sign": {"agree": 3, "disagree": 0}, "on_each_pair's_order": {"agree": 1, "disagree": 0, "too_close_to_tell": 2}}, "r²SCAN against r²SCAN+rVV10": {"on_each_member's_sign": {"agree": 3, "disagree": 0}, "on_each_pair's_order": {"agree": 3, "disagree": 0}, "mean_difference": 0.122, "mean_absolute_difference_as_percent_of_the_mean_size": 6.4, "mean_absolute_difference_in_changes_between_members_as_percent_of_their_mean_size": 6.5}, "PBEsol against r²SCAN+rVV10": {"on_each_member's_sign": {"agree": 3, "disagree": 0}, "on_each_pair's_order": {"agree": 3, "disagree": 0}, "mean_difference": 0.239, "mean_absolute_difference_as_percent_of_the_mean_size": 12.6, "mean_absolute_difference_in_changes_between_members_as_percent_of_their_mean_size": 31.2}, "LDA against r²SCAN+rVV10": {"on_each_member's_sign": {"agree": 3, "disagree": 0}, "on_each_pair's_order": {"agree": 3, "disagree": 0}, "mean_difference": -0.14, "mean_absolute_difference_as_percent_of_the_mean_size": 7.4, "mean_absolute_difference_in_changes_between_members_as_percent_of_their_mean_size": 22.6}, "one-shot HSE06 against r²SCAN+rVV10": {"on_each_member's_sign": {"agree": 3, "disagree": 0}, "on_each_pair's_order": {"agree": 1, "disagree": 0, "too_close_to_tell": 2}, "mean_difference": 0.312, "mean_absolute_difference_as_percent_of_the_mean_size": 16.4, "mean_absolute_difference_in_changes_between_members_as_percent_of_their_mean_size": 45.2}}}, {"quantity": "the mean surface stress, in N/m", "methods_and_checks": ["Single points, in VASP unless another code is named, on r²SCAN+rVV10 structures that the learned potential PET-MAD searched, at 0 K with static nuclei. One-shot HSE06 is HSE06's energy and levels on r²SCAN+rVV10's orbitals, without self-consistency. It hasn't been checked against measurements. A search with twice the effort, from another seed, found a lower form, by over 0.02 J/m², in 3 of 34 films with an ending or moved ions that keep their phase. The largest gain was 0.09 J/m², or 8% of their mean surface energy. The records give the forms so found, but a film with no such start may have missed as much."], "members": [{"member": "HfO2", "r²SCAN+rVV10": -0.86}, {"member": "ZrO2", "r²SCAN+rVV10": -0.75}, {"member": "Hf0.5Zr0.5O2", "r²SCAN+rVV10": -0.83}]}]}